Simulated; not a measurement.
{"formula": "Y2Sn3", "space_group": "P4/m", "property": "Mössbauer parameters", "of": {"nucleus": "119Sn"}, "method": {"name": "r²SCAN", "program": "dft", "known_error": "In our tests its isomer shifts missed 27 measured ones by 0.12 mm/s on average, and its splittings were typically a quarter off, and too large for tin(II)."}, "notes": ["The parameters are for atoms at rest. Velocities are for the γ ray of 23.87 keV. The splitting has the sign of eQVzz, for the excited level's tabulated quadrupole moment Q of −132 mb (Stone, IAEA, INDC(NDS)-0833, 2021). A site's number counts its element's sites in the structure's order.", "The isomer shift is against CaSnO₃ or SnO₂, from the density at the nucleus by a straight line that is fitted to the measured shifts of 27 sites. How well it ranks similar crystals hasn't been tested.", "Spin–orbit coupling is left out, which can move the gradients at and beside Sn. In our tests it moved some heavy elements' by next to nothing, and Bi's in Bi₂Se₃ by over half.", "Where the asymmetry is near 1, the signs and Vzz's axis say little."], "values": {"sites": {"Sn1": {"isomer_shift_mm_per_s": 2.39, "quadrupole_splitting_mm_per_s": -3.54, "Vzz_1e21_V_per_m2": 42.7, "asymmetry": 0, "Vzz_axis": "along c"}, "Sn2": {"isomer_shift_mm_per_s": 2.14, "quadrupole_splitting_mm_per_s": 1.59, "Vzz_1e21_V_per_m2": -19.2, "asymmetry": 0, "Vzz_axis": "along c"}, "Sn3": {"isomer_shift_mm_per_s": 2.14, "quadrupole_splitting_mm_per_s": 1.79, "Vzz_1e21_V_per_m2": -19.1, "asymmetry": 0.92, "Vzz_axis": "along c"}}, "mean_isomer_shift_mm_per_s": 2.18}, "structure": {"cell": {"a": 7.65, "c": 4.535}, "sites": [["Y", "4j", 0.1933, 0.349, 0], ["Sn", "1a", 0, 0, 0], ["Sn", "1d", 0.5, 0.5, 0.5], ["Sn", "4k", 0.1044, 0.667, 0.5]], "relaxed_in": "r²SCAN", "starting_structure": "a calculated one from the Alexandria database"}, "ground_state": {"method": "r²SCAN", "program": "dft", "energy_above_hull_meV_per_atom": 54, "magnetic_order": "none"}, "notes_on_the_results": {"notes": ["By Löwdin's projections, Sn1's valence shell holds 1.47 s and 2.57 p electrons, of which the p orbital along the axis of Vzz holds 0.57 electrons, and the two across it 1.00 each on average; Sn2's valence shell holds 1.46 s and 2.82 p electrons, of which the p orbital along the axis of Vzz holds 1.15 electrons, and the two across it 0.84 each on average; Sn3's valence shell holds 1.42 s and 2.81 p electrons, of which the p orbital along the axis of Vzz holds 1.09 electrons, and the two across it 0.86 each on average. These counts move charge from anions to cations, so they compare only between sites with like neighbours, and to about 0.03 electron. In our tests such counts followed large changes of a gradient, but not always those of about 10%. In a few test crystals an s electron was worth about +3.6 mm/s of shift, and a p electron −0.4.", "The remaining notes are on the crystal's structure and ground state.", "Another structure of this formula, one built by analogy with a form of Ce₂Sn₃, in space group P-1, lies 20 meV per atom below the crystal."]}, "run_times": {"this_property": ["r²SCAN single point with electric field gradients, 2 runs (10 atoms): 9 s (686 k-points) and 16 s (1,458 k-points) on 16 vCPUs (AMD EPYC).", "r²SCAN single point (10 atoms, 350 k-points): 32 s on 4 vCPUs (AMD EPYC).", "Together these used 8.8 vCPU-minutes."]}}